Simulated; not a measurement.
{"formula": "Zn3WN4", "space_group": "I-42m", "property": "band gap", "method": {"name": "HSE06, without phonons or spin–orbit coupling, but for the values that name the coupling", "program": "dft", "known_error": "In our tests on 150 semiconductors to which it gave 1 to 4 eV, HSE06 missed the measured gap by 0.3 eV on average, and was up to about 1 eV too narrow in ionic ones."}, "notes": ["The change that spin–orbit coupling makes to the gap is from HSE06 made self-consistent with it.", "Coordinates of k are in the reciprocal axes of the conventional cell."], "caution": "The crystal's structure or ground state is in some doubt; see the notes after the results.", "values": {"band_gap_eV": 3.33, "gap_type": "indirect", "valence_top_at": "zone-boundary point k = (0.5, 0.5, 0)", "conduction_bottom_at": "zone-boundary point k = (0, 0, 1)", "least_direct_gap_eV": 3.51, "least_direct_gap_at": "zone-boundary point k = (0, 0, 1)", "band_gap_with_spin_orbit_eV": 3.32, "least_direct_gap_with_spin_orbit_eV": 3.44}, "measured": ["Measured on Zn3WN4 (Pmn21): band gap 4.0 eV (powder, diffuse reflectance)."], "structure": {"cell": {"a": 4.615, "c": 9.114}, "sites": [["Zn", "2a", 0, 0, 0], ["Zn", "4d", 0, 0.5, 0.25], ["W", "2b", 0, 0, 0.5], ["N", "8i", 0.2341, 0.2341, 0.3813]], "relaxed_in": "r²SCAN", "starting_structure": "a calculated one from the Alexandria database"}, "ground_state": {"method": "r²SCAN", "program": "dft", "energy_above_hull_meV_per_atom": 11, "band_gap_eV": 2.48, "band_gap_with_spin_orbit_eV": 2.46, "magnetic_order": "none"}, "notes_on_the_results": {"notes": ["The remaining notes are on the crystal's structure and ground state.", "The crystal lies 11 meV per atom above another structure of this formula, one from the Materials Project in space group Pmn2_1."]}, "run_times": {"this_property": ["HSE06 single point with band energies, 2 runs (8 atoms, bands at 3 k-points): 11 s (75 k-points) and 16 s (5×5×5 k-mesh) on 16 vCPUs (AMD EPYC).", "HSE06+SOC single point with band energies (8 atoms, 75 k-points, bands at 3 k-points): 79 s on 16 vCPUs (AMD EPYC).", "Together these used 28 vCPU-minutes."]}}